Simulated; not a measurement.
{"fragment": "N2", "formula": "N2", "face": "tetragonal MoSi₂(112)", "about": "Part of a network of reactions for the thermal atomic layer deposition of MoSi2 on itself. The slab was cut from the crystal at rev-vdW-DF2's lattice (a = 3.215, c = 7.867 Å), and is 8.3 Å thick, with its lowest 57% of atoms held and Si outermost. In rev-vdW-DF2 it had the lowest surface energy of 19 endings of 9 low-index faces that aren't polar, each in its smallest cell, at chemical potentials midway between those of the film's equilibria with its two neighbouring solids. In rev-vdW-DF2's tests of this slab with Cl, CO and an adatom, a finer k-mesh than the energies' moved an energy of adsorption by up to 0.02 eV (1.8%), a wider cell (where the site was the same) by 0.03 eV (2.3%), and more held layers by 0.09 eV (7.4%), where the percentages are of those energies' mean size. Its outer atoms shift off their symmetric places, in patterns that lie within 0.02 eV a cell of one another. The film is taken to be this form of the crystal, though it may grow in another, or be amorphous.", "method": "Plane-wave PAW DFT. rev-vdW-DF2 made the structures and vibrations, from starts that learned potentials proposed, and r²SCAN+rVV10, optB88-vdW and RPBE are single points on those structures. optB88-vdW is close kin to rev-vdW-DF2, so their agreement shows little, and RPBE has no dispersion, so it binds large fragments too weakly. A star marks what is adsorbed. Each fragment is alone in its cell on a clean face, where a film that grows is crowded and rough. Energies are electronic, with no zero-point energy unless they say so. The slab is Mo24Si60, with its lowest 48 atoms held, in a cell of 1.24 nm² by 25 Å, with a dipole correction. Its k-mesh is 2×2 shifted for structures and 3×3 for energies, which are extrapolated from a Gaussian smearing of 0.2 eV. Each energy had a search for lower electronic states. rev-vdW-DF2's also tested for a magnet, and the other methods have spin only where it found one. Free molecules and solids were relaxed in rev-vdW-DF2 too, in cells and meshes of their own, and each method has one cutoff for them and the slab. Atoms count as bonded within 1.22 times the sum of their covalent radii plus 0.1 Å, and hollows of different stacking aren't told apart. Wavenumbers are with the slab held still, so by the reduced mass the stretch of a bond to one of its atoms is too low, by up to about half where that atom is much the lighter.", "search": "The learned potential PET-MAD relaxed 40 starts, which were made by docking it at random sites. It then tried 16 changes to the lowest. Another learned potential relaxed 48 more starts. DFT relaxed 5 of the proposed structures.", "known_errors": ["Against 9 binding energies of H, O and small molecules on Ru, Rh and Ir, derived from measurements, the mean absolute error was 0.33 eV (29% of the mean size) in rev-vdW-DF2, 0.49 (43%) in r²SCAN+rVV10, 0.33 (29%) in optB88-vdW and 0.29 (25%) in RPBE. In rev-vdW-DF2, all of them were too strong. RPBE's error is mostly that of NH₃ and two alkanes, which it binds too weakly or not at all. In rev-vdW-DF2, 7 differences between them of over 0.2 eV (0.61 on average) were 25% off, and 100% had the right sign. So rev-vdW-DF2 missed our pass mark (0.2 eV and 25%, with differences under 50% off and 85% right in sign). Trends between faces are barely tested. No measured case had a halogen, a precursor or a large ligand, or was on Mo or a compound.", "A random 75 early fragments were searched again, about three times as hard and from another seed. In rev-vdW-DF2 that found a state over 0.1 eV lower (3% of a mean formation energy) in 6 of them, by at most 0.8 eV. The larger ones among them had had about 50 to 65 starts on PET-MAD, where later ones have 112."], "adsorption_energy_eV": {"reaction": "N2(g) → N2*", "rev-vdW-DF2": -0.12, "r²SCAN+rVV10": -0.12, "optB88-vdW": -0.16, "RPBE": 0.06, "range": "0.22 eV, 191% of their mean size (0.04 eV without RPBE)", "signs": "differ, but only by RPBE's"}, "formation_energy_eV": {"reaction": "2 NH3(g) → N2* + 3 H2(g)", "rev-vdW-DF2": 1.56, "r²SCAN+rVV10": 1.86, "optB88-vdW": 1.39, "RPBE": 1.67, "range": "0.47 eV, 29% of their mean size (0.47 eV without RPBE)", "signs": "agree"}, "desorption": {"about": "Whole, by detailed balance with an ideal gas, assuming that every collision sticks with no barrier, on 15 sites a nm². It may react sooner. The adsorbate's atoms vibrate harmonically on a rigid slab, with imaginary modes and those under 50 cm⁻¹ raised to that, which understates the entropy of what is loosely bound.", "°C": [200, 300, 400], "rev-vdW-DF2_zero_point_change_on_adsorbing_eV": 0.02, "free_energy_of_adsorption_at_10_Pa_eV": {"rev-vdW-DF2": [0.75, 0.92, 1.08], "r²SCAN+rVV10": [0.74, 0.91, 1.08], "optB88-vdW": [0.71, 0.88, 1.05]}, "log10_rate_constant_per_s": {"rev-vdW-DF2": [12.1, 12.2, 12.2], "r²SCAN+rVV10": [12.1, 12.2, 12.2], "optB88-vdW": [11.7, 11.9, 11.9], "range": [0.4, 0.3, 0.3]}, "unbound_at_this_structure_or_too_weakly_bound_for_a_rate_in": ["RPBE"]}, "in_rev-vdW-DF2": {"bonded": "no bond to the slab", "bonds_to_the_slab_Å": "none, and the nearest contact is 3.58 Å", "own_bonds_Å": {"N1–N2": 1.1}, "bader_charge_e": -0.04, "bader_charges_e": {"N1": -0.02, "N2": -0.02}, "work_function_eV": {"clean": 4.58, "with_it": 4.58}, "largest_move_of_a_slab_atom_Å": 0.02, "wavenumbers_cm-1": "29i 23 33 51 70 2336", "structure_Å": "N1 0.00 0.00 2.87; N2 0.82 0.74 2.89"}, "run_times": ["a search for a fragment's poses with the learned potential PET-MAD (86 atoms): 228 s on 16 vCPUs (AMD EPYC).", "relaxations with a learned potential, and not DFT (86 atoms): 6 s on one shared H100.", "rev-vdW-DF2 relaxation of a slab, 6 runs (84 to 86 atoms): 23 to 180 s each on 16 vCPUs (AMD EPYC).", "rev-vdW-DF2 single point on a slab, with a search for lower electronic states, 3 runs (84 to 86 atoms): 16 to 263 s each on 16 vCPUs (AMD EPYC).", "r²SCAN+rVV10 single point on a slab, with a search for lower electronic states, 2 runs (84 to 86 atoms): 92 to 143 s each on 16 vCPUs (AMD EPYC).", "optB88-vdW single point on a slab, with a search for lower electronic states, 2 runs (84 to 86 atoms): 29 to 56 s each on 16 vCPUs (AMD EPYC).", "RPBE single point on a slab, with a search for lower electronic states, 2 runs (84 to 86 atoms): 35 to 41 s each on 16 vCPUs (AMD EPYC).", "rev-vdW-DF2 force constants of an adsorbate by finite differences in the DFT code (86 atoms): 206 s on 16 vCPUs (AMD EPYC)."]}